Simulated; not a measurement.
{"formula": "CaFe4(PO4)4", "space_group": "P1", "property": "dielectric response", "method": {"name": "r²SCAN+U (U = 2.5 eV on Fe) finite displacements for the vibrations and the Born charges, by forces and Berry phases, and HSE06 perturbation theory for the electronic permittivity, at 0 K, in its magnetic order", "program": "dft", "known_error": "In our tests of this method on magnetic insulators in which HSE06 gave a value, most of them with a U, the electronic permittivity was typically 5% from the measured one (12 crystals, whose mean errors reached 10%), and the static one typically 7% (15, many measured at room temperature, whose mean errors reached 21%)."}, "notes": ["Perturbation theory here doesn't take r²SCAN with spin, so the electronic permittivity is HSE06's, on the same structure.", "The indices and the reflectance, at normal incidence, hold well below the gap and above the vibrations, and the polarisability is by Clausius and Mossotti's relation. A single permittivity is a mean over directions, and the single index and the reflectance follow from the mean electronic permittivity. The principal indices are listed lowest first, and the birefringence is their spread.", "Tensors have x along a and y in the plane of a and b, and a Born tensor is that of the atom at its site's listed position, with a row for each direction of the field. An element's sites are numbered in the structure's order.", "The listed frequencies are harmonic, at Γ and transverse, with each degenerate set given once. Stability away from Γ wasn't calculated.", "The static permittivity is for a cell that keeps its shape, so it leaves out any part from a piezoelectric strain.", "The remaining notes are on the crystal's structure and ground state.", "In our tests on oxides, the gap in r²SCAN with a U missed measured ones by 0.5 eV on average, and was about as often too wide as too narrow.", "r²SCAN+U can choose the wrong magnetic order, or give one to a crystal that really has none."], "caution": "Some of these results are doubtful; see the notes after them.", "values": {"static_permittivity": 6.44, "electronic_permittivity": 2.6, "ionic_permittivity": 3.84, "refractive_index": 1.61, "principal_refractive_indices": [1.585, 1.61, 1.645], "birefringence": 0.06, "reflectance_below_the_gap": 0.055, "electronic_polarisability_Å3_per_formula_unit": 31.9, "static_permittivity_tensor": [[8.23, 0.27, 0.53], [0.27, 5.18, 0.1], [0.53, 0.1, 5.92]], "electronic_permittivity_tensor": [[2.64, -0.04, 0.04], [-0.04, 2.54, -0.06], [0.04, -0.06, 2.63]], "born_charges_e": [{"site": "Ca", "mean": 2.39, "tensor": [[1.95, 0, 0.37], [-0.04, 2.85, 0.33], [0.5, -0.16, 2.37]]}, {"site": "Fe1", "mean": 2.33, "tensor": [[2.48, 0.02, -0.14], [0.01, 2.48, -0.2], [-0.36, -0.08, 2.02]]}, {"site": "Fe2", "mean": 3.01, "tensor": [[3.24, -0.09, -0.01], [-0.15, 2.75, -0.18], [0.35, -0.19, 3.02]]}, {"site": "Fe3", "mean": 2.96, "tensor": [[3.1, -0.17, 0.25], [0.14, 2.79, -0.28], [-0.19, -0.3, 2.99]]}, {"site": "Fe4", "mean": 2.39, "tensor": [[2.79, -0.18, 0.27], [-0.21, 2.29, -0.36], [0.08, -0.25, 2.09]]}, {"site": "P1", "mean": 3.54, "tensor": [[3.44, -0.17, 0.06], [-0.55, 3.14, -1.14], [0.75, 0.44, 4.06]]}, {"site": "P2", "mean": 4.01, "tensor": [[4.56, 0.23, -0.66], [-0.14, 3.59, 0.65], [0.33, -0.45, 3.89]]}, {"site": "P3", "mean": 3.55, "tensor": [[3.14, -0.11, -0.14], [0.01, 3.37, -1.18], [0.37, 0.27, 4.15]]}, {"site": "P4", "mean": 4.02, "tensor": [[4.6, -0.39, 0.59], [-0.07, 3.56, 0.58], [-0.46, -0.55, 3.9]]}, {"site": "O1", "mean": -1.68, "tensor": [[-2.22, -0.21, -0.45], [-0.12, -1.37, 0.07], [-0.59, -0.16, -1.45]]}, {"site": "O2", "mean": -1.79, "tensor": [[-2.83, -0.5, 0.79], [-0.43, -1.04, -0.01], [0.92, 0.24, -1.48]]}, {"site": "O3", "mean": -1.79, "tensor": [[-1.26, 0.11, -0.18], [0.12, -2.78, 0.92], [-0.36, 0.45, -1.33]]}, {"site": "O4", "mean": -1.85, "tensor": [[-1.36, 0.27, -0.04], [0.3, -1.38, -0.36], [-0.28, 0.06, -2.81]]}, {"site": "O5", "mean": -1.68, "tensor": [[-1.05, 0.11, 0.13], [0.1, -2.77, -0.86], [-0.04, -0.54, -1.23]]}, {"site": "O6", "mean": -1.74, "tensor": [[-1.01, 0.13, -0.56], [0.35, -1.25, 0.97], [-0.8, 0.33, -2.95]]}, {"site": "O7", "mean": -1.74, "tensor": [[-2.36, -0.02, 0.56], [-0.08, -1.4, -0.04], [0.38, -0.3, -1.46]]}, {"site": "O8", "mean": -1.85, "tensor": [[-2.93, 0.5, -0.85], [0.43, -1.06, -0.05], [-0.93, 0.2, -1.56]]}, {"site": "O9", "mean": -1.72, "tensor": [[-2.11, 0.02, 0.63], [-0.1, -1.59, -0.09], [0.55, -0.29, -1.47]]}, {"site": "O10", "mean": -1.75, "tensor": [[-0.83, -0.04, -0.15], [-0.05, -1.46, 1.12], [-0.21, 0.53, -2.96]]}, {"site": "O11", "mean": -1.84, "tensor": [[-2.93, 0.64, -1.2], [0.39, -1.15, 0.14], [-0.87, 0.29, -1.43]]}, {"site": "O12", "mean": -1.77, "tensor": [[-1.18, 0.22, -0.04], [0.17, -2.75, 1.0], [-0.02, 0.6, -1.4]]}, {"site": "O13", "mean": -1.71, "tensor": [[-1.04, 0.13, -0.05], [0.07, -2.82, -0.86], [0.06, -0.49, -1.26]]}, {"site": "O14", "mean": -1.84, "tensor": [[-1.33, 0.26, 0.01], [0.33, -1.31, -0.39], [0.35, 0.16, -2.88]]}, {"site": "O15", "mean": -1.69, "tensor": [[-2.14, -0.18, -0.31], [-0.12, -1.53, 0.09], [-0.49, -0.1, -1.41]]}, {"site": "O16", "mean": -1.77, "tensor": [[-2.75, -0.57, 1.11], [-0.35, -1.14, 0.13], [0.9, 0.29, -1.43]]}], "infrared_active_frequencies_cm-1": [50, 62, 71, 74, 77, 92, 94, 102, 115, 120, 132, 138, 143, 146, 159, 160, 167, 169, 183, 200, 208, 223, 237, 245, 259, 267, 276, 291, 295, 314, 318, 327, 348, 356, 380, 389, 399, 404, 409, 425, 447, 454, 485, 499, 523, 529, 530, 539, 595, 605, 613, 617, 630, 649, 661, 680, 936, 963, 977, 991, 1002, 1006, 1012, 1017, 1023, 1036, 1049, 1065, 1097, 1129, 1158, 1162], "permittivity_that_each_adds": [0.11, 0.58, 0.11, 0.03, 0.03, 0.1, 0.05, 0.09, 0.04, 0.03, 0.02, 0.04, 0.08, 0.01, 0.03, 0.06, 0.04, 0.06, 0.09, 0.04, 0.04, 0.17, 0.01, 0.02, 0.08, 0.13, 0.12, 0.01, 0.06, 0.06, 0.07, 0.07, 0.07, 0.04, 0.08, 0.15, 0.02, 0.1, 0.0, 0.03, 0.02, 0.05, 0.04, 0.01, 0.02, 0.01, 0.0, 0.0, 0.01, 0.01, 0.02, 0.01, 0.06, 0.0, 0.01, 0.01, 0.03, 0.01, 0.06, 0.04, 0.01, 0.09, 0.11, 0.04, 0.01, 0.03, 0.0, 0.07, 0.02, 0.05, 0.01, 0.01], "other_optical_frequencies_cm-1": [], "highest_polar_longitudinal_frequency_cm-1": 1204}, "structure": {"cell": {"a": 5.371, "b": 8.455, "c": 8.719, "alpha": 93.58, "beta": 93.69, "gamma": 102.97}, "sites": [["Ca", "1a", -0.0054, -0.0029, -0.0012], ["Fe", "1a", 0.2915, 0.6819, 0.0133], ["Fe", "1a", 0.3842, 0.2408, 0.4971], ["Fe", "1a", 0.7477, 0.7901, 0.5145], ["Fe", "1a", 0.7084, 0.3201, 0.0139], ["P", "1a", 0.1943, 0.3231, 0.1717], ["P", "1a", 0.2482, 0.852, 0.3388], ["P", "1a", 0.7403, 0.6687, 0.8386], ["P", "1a", 0.884, 0.1785, 0.6746], ["O", "1a", 0.0284, 0.7482, 0.8577], ["O", "1a", 0.1674, 0.2538, 0.6548], ["O", "1a", 0.1601, 0.4764, 0.0969], ["O", "1a", 0.1737, 0.8458, 0.1658], ["O", "1a", 0.3004, 0.0281, 0.4086], ["O", "1a", 0.325, 0.3682, 0.3361], ["O", "1a", 0.3512, 0.2256, 0.0761], ["O", "1a", 0.4889, 0.7829, 0.3579], ["O", "1a", 0.6107, 0.7915, 0.9272], ["O", "1a", 0.6435, 0.6485, 0.6661], ["O", "1a", 0.7182, 0.2749, 0.5876], ["O", "1a", 0.6636, 0.5065, 0.9074], ["O", "1a", 0.8209, 0.9992, 0.6102], ["O", "1a", 0.8423, 0.1802, 0.846], ["O", "1a", 0.922, 0.2115, 0.1684], ["O", "1a", 1.0317, 0.7477, 0.4204]], "relaxed_in": "r²SCAN+U (U = 2.5 eV on Fe)", "starting_structure": "a calculated one from the Alexandria database"}, "ground_state": {"method": "r²SCAN+U", "program": "dft", "energy_above_hull_meV_per_atom": 74, "magnetic_order": "ferrimagnetic"}, "notes_on_the_results": {"notes": ["Of the 3.84 that the ions add to the mean permittivity, 0.58 comes from the vibration at 62 cm⁻¹ (kinetic energy 58% O, 24% Fe and 10% P). The lowest vibration that adds 0.1 or more is at 50 cm⁻¹ (39% O, 38% Fe and 16% P), and adds 0.11. The polar vibrations' mean frequency, weighted by what each adds and taken over inverse squares, is 114 cm⁻¹.", "The lowest optical vibration's kinetic energy is 39% O, 38% Fe and 16% P, and the highest one's 66% O and 33% P.", "Where the gap without exact exchange is narrow or closed, as it is here, HSE06's electronic permittivity can be far off.", "For comparison, the crystal was relaxed again and calculated wholly in PBEsol, with a U of 3.5 eV on Fe. Its volume there is 2.6% larger. Its gap on the k-mesh is then 1.12 eV. That gives a mean electronic permittivity of 2.96 and a static one of 7.83, with the lowest vibration at 44 cm⁻¹. That relaxation, and any run in PBEsol with phonons or Berry phases, count in this record's times, but not in its values.", "The remaining notes are on the crystal's structure and ground state.", "The crystal's relaxation moved far from the starting structure.", "Its opposed Fe moments are equal, as in an antiferromagnet, and it counts as ferrimagnetic only because no symmetry relates their sites."]}, "run_times": {"this_property": ["r²SCAN+U finite-difference Γ-point phonons with their ground state (25 atoms, 72 k-points, spin-polarised): 85 min on 16 vCPUs (Intel Xeon).", "r²SCAN+U single point with Berry-phase polarisation, 151 runs (25 atoms, 175 k-points, spin-polarised): 99 s to 9.5 min each on 16 vCPUs, summing to 7.3 h.", "HSE06 single point (25 atoms, 24 k-points, spin-polarised): 20 min on 16 vCPUs (Intel Xeon).", "HSE06 DFPT permittivity and Born charges with their ground state (25 atoms, 24 k-points, further k-points of its own for the field's response, spin-polarised): 20 min on 32 vCPUs (Intel Xeon).", "PBEsol+U single point, 3 runs (25 atoms, spin-polarised): from 25 s (32 k-points) to 1.8 min (112 k-points) on 16 vCPUs (Intel Xeon), summing to 2.8 min.", "PBEsol+U search for the lowest filling of the orbitals (25 atoms, 8 k-points, spin-polarised, light settings): 99 s on 4 vCPUs (Intel Xeon).", "PBEsol+U relaxation (25 atoms, 32 k-points, spin-polarised, 8 steps): 58 s on 16 vCPUs (Intel Xeon).", "PBEsol+U single point with band energies, 2 runs (25 atoms, 112 k-points, spin-polarised): 3.4 min (bands at 107 k-points) and 3.5 min (bands at 67 k-points) on 16 vCPUs.", "PBEsol+U DFPT Γ-point phonons, permittivity and Born charges with their ground state, with its SCF unconverged (25 atoms, 60 k-points, spin-polarised): 59 min on 16 vCPUs (Intel Xeon).", "PBEsol+U DFPT Γ-point phonons, permittivity and Born charges with their ground state (25 atoms, 60 k-points, 240-point k-mesh for the field's response in a reduced basis, spin-polarised): 1.7 h on 32 vCPUs (AMD EPYC).", "Together these used 230 vCPU-hours."]}}